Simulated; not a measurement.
{"formula": "CaY2F8", "space_group": "C2/m", "property": "band gap", "method": {"name": "HSE06, without phonons or spin–orbit coupling, but for the values that name the coupling", "program": "dft"}, "notes": ["Coordinates of k are in the reciprocal axes of the conventional cell."], "values": {"band_gap_eV": 9.35, "gap_type": "indirect, but nearly direct", "valence_top_at": "zone-boundary point k = (0, 1, 0.5)", "conduction_bottom_at": "Γ", "least_direct_gap_eV": 9.37, "least_direct_gap_at": "Γ", "band_gap_with_spin_orbit_eV": 9.35}, "structure": {"cell": {"a": 6.805, "b": 10.029, "c": 4.189, "beta": 103.78}, "sites": [["Ca", "2a", 0, 0, 0], ["Y", "4h", 0, 0.3195, 0.5], ["F", "4g", 0, 0.2354, 0], ["F", "4i", 0.3676, 0, 0.1954], ["F", "8j", 0.1918, 0.1327, 0.5813]], "relaxed_in": "r²SCAN", "starting_structure": "a guess, made by putting other elements into another crystal's structure, and relaxing or resizing it with learned potentials"}, "ground_state": {"method": "r²SCAN", "program": "dft", "energy_above_hull_meV_per_atom": 64, "band_gap_eV": 7.84, "magnetic_order": "none"}, "notes_on_the_results": {"notes": ["Spin–orbit coupling doesn't change the gap in r²SCAN on this structure, and so is taken not to change HSE06's."], "on_the_method": {"known_error": "In our tests on 19 halides to which it gave over 6 eV, HSE06 was 2 eV narrower than the measured gap on average."}}, "run_times": {"this_property": ["HSE06 single point with band energies (11 atoms, 36 k-points, bands at 5 k-points): 7 s on 16 vCPUs (AMD EPYC).", "r²SCAN+SOC single point with band energies (11 atoms, 80 k-points, with a search for the band edges over many further k-points): 8 s on 16 vCPUs (AMD EPYC).", "Together these used 4.0 vCPU-minutes.", "Of these, the runs added for a study of the band edges with spin–orbit coupling (methods run: r²SCAN+SOC) used 2.1 vCPU-minutes.", "A calculation may also rest on runs that weren't added for it."]}}